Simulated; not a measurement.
{"formula": "ScNi3Si2", "space_group": "P6/mmm", "property": "Bader charges", "method": {"name": "r²SCAN, with Bader's analysis of the density", "program": "our DFT code", "known_error": "In our tests on over 100 crystals, our DFT code's and VASP's mean charges of an element differed by 0.01 e in the median, and by about 0.3 e at most, in perchlorates, where our DFT code's match a calculation with all the electrons."}, "notes": ["A Bader charge is not an oxidation state: in a salt it's usually smaller, and in an alloy it also counts how the atoms share the space.", "Our own script averages the atoms' charges, and gives any maximum of the density on a bond between two like atoms of a non-metal or metalloid to those atoms.", "Electrons between the atoms, as in an electride, count as an atom's unless the density has a maximum there."], "caution": "The crystal's structure or ground state is in some doubt; see the notes after the results.", "values": {"mean_charges_e": {"Sc": 1.66, "Ni": -0.62, "Si": 0.1}, "mean_basin_volumes_Å3": {"Sc": 10.9, "Ni": 13.6, "Si": 12.7}}, "structure": {"cell": {"a": 4.962, "c": 3.617}, "sites": [["Sc", "1a", 0, 0, 0], ["Ni", "3g", 0.5, 0, 0.5], ["Si", "2c", "1/3", "2/3", 0]], "relaxed_in": "r²SCAN", "starting_structure": "a calculated one from the Alexandria database"}, "ground_state": {"method": "r²SCAN", "program": "our DFT code", "energy_above_hull_meV_per_atom": 52, "magnetic_order": "ferromagnetic"}, "notes_on_the_results": {"notes": ["The remaining notes are on the crystal's structure and ground state.", "Another structure of this formula, one from Alexandria in space group C2/m, lies 46 meV per atom below the crystal.", "DFT often gives a metal weak moments that the real one lacks, so this one's may not be real."]}, "run_times": {"this_property": ["Our DFT code, r²SCAN single point with Bader charges (6 atoms, 1,400 k-points, spin-polarised): 50 s on 4 vCPUs (AMD EPYC)."]}}